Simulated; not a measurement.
{"material": "amorphous La₅₈Si₄₂ oxide", "nominal_atomic_percent": {"La": 21.4, "O": 63.1, "Si": 15.5}, "how_its_cells_were_made": "The learned potential PET-MAD-S 1.6 cooled 6 melts of about 102 atoms (starting temperature 3800 to 4100 K) at 84 to 90 K/ps, with its pressure corrected to DFT's, to 45% of their starting temperature, and then to 300 K in a few ps. VASP, in r²SCAN+rVV10 without spin, then relaxed each glass's atoms and volume at 0 K. Springs kept the hot anions from pairing. So fast a quench leaves more disorder than a real glass has, and the composition may really crystallise or unmix.", "cells": 6, "density": {"method": "The volume that VASP's r²SCAN+rVV10 gave after the learned potential's quench.", "known_error": "It was 4% from the measured density (root mean square) in 45 oxide glasses and dense films.", "g_per_cm3": 4.99}, "thermal_conductivity": {"method": "Calculated by the harmonic theory of Allen and Feldman, in r²SCAN+rVV10 without spin, by our plane-wave PAW DFT code. That relaxed each cell's atoms again at its volume, to 0.003 eV/Å, and found its force constants by perturbation theory, at 500 eV and Γ. They were interpolated to 4×4×4 wavevectors, with the long-ranged forces of the Born charges. A mode's diffusivity sums its couplings to the others by the heat flux, and we gave that sum's delta function a Gaussian's standard deviation of 1 meV, which is four spacings of the lower half of the modes. The modes have Bose–Einstein statistics, and the structure is frozen at every temperature. Anharmonicity, the long free paths of sound waves, any electrons' heat and a film's interfaces are left out.", "known_error": "It usually reads low, and it failed its check on films. For about 55 bulk oxide glasses at room temperature, it gave a median 0.8 of the measured value, and 0.65 to 1.1 for eight in ten. About a quarter of those were measured as diffusivities, which we multiplied by our own heat capacities. For 19 oxide and nitride films the median was 0.8 too, but that range was 0.5 to 1.6, and it predicted the changes between one laboratory's films no better than assuming none. In–Zn and In–Ga–Zn oxides read 0.45 to 0.75, and no oxide of Hf or Zr could be checked. Other temperatures are nearly unchecked, and the cold values can be much lower still, as Si₃N₄'s was at 100 K.", "numerical_tests": "In tests on three to fourteen oxide cells each, other k-points, a higher cutoff or HSE06 moved the value at 300 K by under 2%. Twice the atoms moved Al₂O₃'s by 2%, and SiO₂'s by −1 ± 8%. VASP's force constants, with our own sum, agreed within 3% in two cells.", "cautions": ["Some of these results are doubtful; see the notes after them."], "at_300_k_w_per_m_k": 0.625, "its_standard_error_over_the_cells": 0.01, "by_cell_at_300_k_w_per_m_k": {"1": 0.602, "2": 0.596, "3": 0.649, "4": 0.598, "5": 0.647, "6": 0.658}, "thermal_diffusivity_at_300_k_mm2_per_s": 0.305, "by_temperature_w_per_m_k": {"100 K": 0.36, "150 K": 0.467, "200 K": 0.539, "250 K": 0.589, "300 K": 0.625, "400 K": 0.671, "500 K": 0.698, "600 K": 0.715}, "notes_on_the_results": {"cautions": ["In cells 2 and 6, some interpolated modes away from Γ are imaginary, and are left out."]}}, "minimum_thermal_conductivity": {"method": "Cahill and Pohl's formula, for comparison, with the speeds of sound from Voigt's averages of VASP's r²SCAN+rVV10 elastic constants. For those a learned potential proposed how the ions follow a strain.", "known_error": "For about 75 oxides and nitrides, the value at 300 K was a median 1.0 times the measured one, and 0.7 to 1.6 for eight in ten. Such cells' Young's moduli average about a fifth under the measured ones, so the speeds are probably a tenth low.", "longitudinal_and_transverse_speeds_km_per_s": [4.66, 2.33], "at_300_k_w_per_m_k": 0.79, "at_high_temperature_w_per_m_k": 0.87}, "thermodynamics": {"method": "Our harmonic sums over the same r²SCAN+rVV10 modes of our DFT code, at constant volume.", "known_error": "They weren't checked against measurements. They leave out anharmonicity, expansion, the glass transition and the configurational entropy.", "heat_capacity_j_per_g_k": {"100 K": 0.192, "150 K": 0.272, "200 K": 0.331, "250 K": 0.376, "300 K": 0.41, "400 K": 0.458, "500 K": 0.488, "600 K": 0.508}, "vibrational_entropy_at_300_k_j_per_k_and_mole_of_atoms": 21.0, "zero_point_energy_mev_per_atom": 74.2}, "vibrations": {"method": "Our sums over the same harmonic r²SCAN+rVV10 modes and Allen–Feldman diffusivities of our DFT code, with the cells pooled. A participation ratio is 1 where all atoms share a mode's energy equally.", "known_error": "They weren't checked against measurements. In four cells of various glasses, VASP's wavenumbers agreed within about 5 cm⁻¹ (root mean square). So small a cell describes the lowest band poorly, and overstates a localised mode's participation ratio.", "columns": ["per cent of the modes", "their mean diffusivity in mm²/s", "per cent of the conductivity at 300 K", "their mean participation ratio at Γ", "per cent of the infrared intensity at Γ, by the Born charges of every cell"], "by_wavenumber_per_cm": {"0 to 100": [12.1, 0.521, 28.1, 0.22, 1.7], "100 to 200": [20.0, 0.333, 28.8, 0.36, 11.1], "200 to 300": [16.1, 0.24, 15.4, 0.37, 15.7], "300 to 400": [11.5, 0.254, 10.4, 0.28, 9.0], "400 to 500": [11.5, 0.284, 10.0, 0.36, 11.9], "500 to 600": [8.3, 0.221, 4.9, 0.33, 4.5], "600 to 700": [1.5, 0.022, 0.1, 0.09, 0.9], "700 to 800": [1.8, 0.013, 0.0, 0.06, 2.3], "800 to 900": [6.2, 0.064, 0.5, 0.1, 14.4], "900 to 1000": [8.1, 0.158, 1.3, 0.15, 21.4], "1000 to 1100": [2.9, 0.178, 0.4, 0.08, 6.5], "1100 to 1200": [0.2, 0.053, 0.0, 0.02, 0.5]}}, "dielectric_response": {"method": "Perturbation theory in r²SCAN+rVV10 by our DFT code, on a shifted 2×2×2 mesh, with the ions' part from the harmonic modes at Γ. One soft mode can dominate that part in a cell, so these are medians over every cell.", "known_error": "These weren't themselves checked against measurements. In 356 oxide cells both constants were a median 2% above those of a method in VASP, whose static constant erred by about 25% against measured oxides. That one was 1.6 to 1.8 times too high for five of nine films with much La or Zr, and only 0.4 to 0.6 of the four highest measured constants, those of Nb₂O₅, SrTa₂O₆, LaLuO₃ and a bismuth borate.", "electronic_dielectric_constant": 3.45, "static_dielectric_constant": 16.2, "mean_born_charges_e": {"La": 4.03, "O": -2.14, "Si": 3.17}}, "run_times": ["r²SCAN+rVV10 relaxation, perturbation theory with a field and Allen–Feldman sums in our DFT code, 6 runs (100 to 103 atoms): 591 to 782 s each on 16 vCPUs (AMD EPYC)."]}